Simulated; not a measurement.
{"formula": "BiZnFeO5", "space_group": "P2_1/c", "property": "altermagnetism and spin splitting", "method": {"name": "r²SCAN+U (U = 2.5 eV on Fe)", "program": "dft", "known_error": "Its classing of a given order agreed with a second analysis for all 137 antiferromagnets in our tests, and r²SCAN overstated the largest splitting by 40% in the one metal that we set against photoemission (Yang et al., arXiv:2405.12575)."}, "notes": ["These values belong to the calculated collinear order, which may well not be the real one, and another order would have others.", "The remaining notes are on the crystal's structure and ground state.", "In our tests on oxides, the gap in r²SCAN with a U missed measured ones by 0.5 eV on average, and was about as often too wide as too narrow.", "r²SCAN+U can choose the wrong magnetic order, or give one to a crystal that really has none."], "caution": "The crystal's structure or ground state is in some doubt; see the notes after the results.", "structure": {"cell": {"a": 5.119, "b": 10.457, "c": 8.46, "beta": 102.77}, "sites": [["Bi", "4e", 0.0403, 0.0971, 0.1582], ["Zn", "4e", 0.4836, 0.1324, 0.8537], ["Fe", "4e", 0.1007, 0.6173, 0.9236], ["O", "4e", 0.1148, 0.5543, 0.1379], ["O", "4e", 0.2067, 0.2212, 0.6956], ["O", "4e", 0.2212, 0.0504, 0.9624], ["O", "4e", 0.2678, 0.7174, 0.4707], ["O", "4e", 0.3092, 0.5427, 0.782]], "relaxed_in": "r²SCAN+U (U = 2.5 eV on Fe)", "starting_structure": "a calculated one from the Materials Project"}, "values": {"is_altermagnet": true, "largest_spin_moment_within_a_sphere_μB": 3.87, "wave_type": "d", "mean_splitting_in_the_top_1_eV_of_filled_states_eV": 0.021, "mean_splitting_in_the_bottom_1_eV_of_empty_states_eV": 0.049, "largest_splitting_in_those_filled_states_eV": 0.108, "is_clearly_below_other_sorts_of_order": false, "best_other_order_less_best_altermagnet_meV_per_magnetic_atom": null}, "ground_state": {"method": "r²SCAN+U", "program": "dft", "energy_above_hull_meV_per_atom": 97, "magnetic_order": "antiferromagnetic"}, "notes_on_the_results": {"notes": ["In the calculated order, spins are parallel out to 4.70 Å, and opposed in all of the Fe–Fe pairs at 5.06 Å and in none at 5.12 Å. The real crystal's pattern can be another.", "It is an altermagnet, of d-wave type. No translation or inversion takes one spin's atoms to the other's, but a twofold screw rotation does. So the two spins' bands are split, with a sign that changes across two surfaces through Γ. Of the orders that were searched, the best that isn't an altermagnet came out no higher than it. That compares the best order of each sort on the structure and k-points of the search's rougher runs, and so leaves out what each gains by relaxing. An order that alternates from cell to cell is no altermagnet. For each of the 7 distinct ways to double the cell, the one that is most like this order was also run, with no atom moved from this order's own relaxed structure. The lowest of those, which alternates across the (1 1 −1) planes, lies 2.3 meV per Fe higher.", "The splittings leave out spin–orbit coupling, and are between each band and the same band of the other spin at its k-point. A mean splitting is over a mesh of 251 k-points that is skewed to keep off the planes where symmetry allows no splitting. The largest splitting found in the top 1 eV of the filled states is 0.11 eV, between −0.44 and −0.33 eV from the valence top, at a point near k = (0.21, 0.21, 0.06). Bands are paired in order of energy, which understates a splitting where they cross. Here k is in the reciprocal axes of the conventional cell.", "The remaining notes are on the crystal's structure and ground state.", "The ground state's band edges weren't searched for again with spin–orbit coupling, so its gap with that may be too wide."]}, "run_times": {"this_property": ["r²SCAN+U single point with band energies (32 atoms, 108 k-points, bands at 125 k-points, spin-polarised): 2.8 min on 16 vCPUs (Intel Xeon).", "r²SCAN+U single point, 8 runs (spin-polarised): from 20 s (32 atoms, 48 k-points) to 33 s (64 atoms, 24 k-points) on 16 vCPUs (AMD EPYC), summing to 3.7 min.", "Together these used 1.7 vCPU-hours."]}}